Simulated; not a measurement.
{"formula": "CsOsF6", "space_group": "R-3m", "property": "band gap", "method": {"name": "HSE06, without phonons or spin–orbit coupling", "program": "dft", "known_error": "In our one test on a magnet of a 4d or 5d metal HSE06's gap was about 2 eV wider than the measured one, and in 44 magnetic insulators of 3d metals it missed by 0.7 eV on average."}, "notes": ["Whether the gap is direct is judged in the zone of the magnetic cell, which is twice as large as the crystal's primitive cell and folds its bands.", "Excitations within a partly filled d shell can absorb light far below this gap.", "Spin–orbit coupling, which is left out, may change this gap.", "The remaining notes are on the crystal's structure and ground state.", "The magnetic orders were compared without spin–orbit coupling, which is strong on Os, and can change which is lowest.", "r²SCAN can choose the wrong magnetic order, or give one to a crystal that really has none."], "values": {"band_gap_eV": 3.84, "gap_type": "direct", "least_direct_gap_eV": 3.84, "band_gap_with_spin_orbit_eV": null}, "structure": {"cell": {"a": 8.017, "c": 8.016}, "sites": [["Cs", "3a", 0, 0, 0], ["Os", "3b", 0, 0, 0.5], ["F", "18h", 0.11, 0.89, 0.6388]], "relaxed_in": "r²SCAN", "starting_structure": "a calculated one from the Alexandria database"}, "ground_state": {"method": "r²SCAN", "program": "dft", "energy_above_hull_meV_per_atom": 0, "band_gap_eV": 2.29, "band_gap_with_spin_orbit_eV": 1.84, "magnetic_order": "antiferromagnetic"}, "notes_on_the_results": {"notes": ["HSE06 with spin–orbit coupling isn't set up here for magnets. The change that the coupling makes in r²SCAN would leave a gap of 3.39 eV, but what it does to this partly filled shell there needn't hold in HSE06."]}, "run_times": {"this_property": ["HSE06 single point with band energies (16 atoms, 3×3×3 k-mesh, bands at 3 k-points, spin-polarised): 40 s on 16 vCPUs (AMD EPYC)."]}}